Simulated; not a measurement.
{"formula": "Na2CaPd2O6", "space_group": "C2/m", "property": "effective masses", "method": {"name": "r²SCAN without spin–orbit coupling or phonons, as the bare bands' conductivity masses, averaged over each edge's carriers at 300 K", "program": "The DFT code and BoltzTraP2 26.3.1", "known_error": "We have no test on the edges of a gap that may lie between d levels, whose masses depend strongly on the functional."}, "notes": ["A carrier's mass is the harmonic mean over directions.", "The distance to the next band is the least at one k-point, among the states within 0.1 eV of the edge.", "Coordinates of k are in the reciprocal axes of the conventional cell.", "The remaining notes are on the crystal's structure and ground state.", "In our tests on compounds of Rh, Ir, Pd, Pt or Au with oxygen or a halogen, the gap in r²SCAN was typically 30 to 50% narrower than HSE06's, which may itself be too wide."], "caution": "Some of these results are doubtful; see the notes after them.", "values": {"electron_mass_mₑ": 2.4, "electron_masses_by_direction_mₑ": {"along b": 1.9, "at 15° from a": 2.0, "at 15° from the normal to the ab plane": 4.3}, "electron_density_of_states_mass_mₑ": 3.9, "effective_density_of_conduction_states_at_300_K_per_cm3": 2e+20, "conduction_bottom_at": "near k = (0.74, 0, −0.36)", "distance_to_the_next_conduction_band_eV": 0.25, "hole_mass_mₑ": 2.1, "hole_masses_by_direction_mₑ": {"at 10° from a": 1.2, "along b": 2.2, "at 10° from the normal to the ab plane": 6.4}, "hole_density_of_states_mass_mₑ": 2.4, "effective_density_of_valence_states_at_300_K_per_cm3": 9.6e+19, "valence_top_at": "zone-boundary point k = (0, 1, 0)", "distance_to_the_next_valence_band_eV": 0.44}, "structure": {"cell": {"a": 5.306, "b": 9.489, "c": 5.808, "beta": 108.82}, "sites": [["Na", "4g", 0, 0.1638, 0], ["Ca", "2c", 0, 0, 0.5], ["Pd", "4h", 0, 0.3353, 0.5], ["O", "4i", 0.2933, 0, 0.2944], ["O", "8j", 0.2467, 0.1862, 0.7003]], "relaxed_in": "r²SCAN", "starting_structure": "a calculated one from the Alexandria database"}, "ground_state": {"method": "r²SCAN", "program": "dft", "energy_above_hull_meV_per_atom": 44, "magnetic_order": "none"}, "notes_on_the_results": {"notes": ["The gap of these bands, 1.31 eV, is well under HSE06's with spin–orbit coupling, 2.62, so their edges may be other states than the real ones, or have other shapes."]}, "run_times": {"this_property": ["r²SCAN single point with band energies, 3 runs (11 atoms, 80 k-points): from 12 s (bands at 61 k-points) to 20 s (bands at 129 k-points) on 4 vCPUs (Intel Xeon), summing to 45 s.", "r²SCAN single point with band energies, 3 runs (11 atoms, 80 k-points): from 16 s (bands at 320 k-points) to 23 s (bands at 289 k-points) on 16 vCPUs (Intel Xeon), summing to 56 s.", "BoltzTraP2, band interpolation and Boltzmann transport (11 atoms, 4 bands, 439 irreducible k-points): 10 s on 4 vCPUs (AMD EPYC).", "Together these used 19 vCPU-minutes."]}}